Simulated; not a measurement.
{"formula": "Pd3P2S8", "space_group": "P-3m1", "property": "point defect", "of": {"defect": "F on S's site", "site": ["S", "2d", "1/3", "2/3", 0.5972]}, "method": {"name": "r²SCAN+rVV10 supercell at one k-point, searched from several starting structures in PBEsol, corrected for its size, and set against HSE06's band edges", "program": "VASP 6.6.1, with our DFT code for the band edges and the permittivity, and pydefect 0.10.1 for the correction", "known_error": "Twenty donors' levels were 0.15 eV from measured ones on average, but the seven deeper than 0.1 eV were 0.4 off and the worst 1.4; formation energies were 0.5 eV off for Schottky and Frenkel pairs, nearly all in halides, and a like calculation of neutral oxygen vacancies was 0.8 eV off."}, "notes": ["Only the nearest neighbours are listed, so longer bonds may be left out. In such a compound of Pd, HSE06's gap may be too wide as well as too narrow, and the levels' depths err with it. The edges' error also passes into the formation energies of charged states, and of those with a shallow or localised carrier.", "The remaining notes are on the crystal's structure and ground state.", "The gap in r²SCAN+rVV10 is typically 20 to 30% too narrow, by our tests."], "caution": "Some of these results are doubtful; see the notes after them.", "values": {"host_band_gap_eV": 2.6, "stable_charges": [1, -1], "transition_levels": [{"charges": "+1/-1", "above_valence_band_eV": 1.88, "below_conduction_band_eV": 0.72}], "formation_energy_with_fermi_level_at_valence_band_top_eV": {"+1": -0.45, "-1": 3.3}, "formation_energy_with_fermi_level_in_mid_gap_eV": 0.84, "growth_for_these_energies": {"favours_the_defect": "most", "chemical_potentials_from_elements_at_0_K_eV": {"F": -3.3, "S": -0.18}, "in_equilibrium_with": ["solid PdPS from the Materials Project", "solid PdS from the Materials Project", "solid PSF₃ (structure by analogy)"]}}, "structure": {"cell": {"a": 6.882, "c": 7.242}, "sites": [["Pd", "3e", 0.5, 0, 0], ["P", "2d", "1/3", "2/3", 0.3333], ["S", "2d", "1/3", "2/3", 0.5972], ["S", "6i", 0.1794, 0.8206, 0.1872]], "relaxed_in": "r²SCAN+rVV10", "starting_structure": "a measured one from the Crystallography Open Database"}, "ground_state": {"method": "r²SCAN+rVV10", "program": "our DFT code", "energy_above_hull_meV_per_atom": 0, "magnetic_order": "none"}, "notes_on_the_results": {"notes": ["Charges from +1 to −1 were calculated, in a supercell of 52 atoms whose images lie 10.0 Å apart. There, at one mean-value k-point, away from Γ, VASP relaxed ten defect structures with PBEsol, and then, with r²SCAN+rVV10, the best at each charge that the defect held. A relaxation stops, often at its first step in the second functional, once it is predicted to gain under 4 meV more in the first or 8 meV in the second, and that gain is counted. One that runs out of steps may have up to 50 meV left. The size correction (after Kumagai and Oba) uses a static permittivity of 6.9 to 8.1 by axis. Of two sites it is on the one that is lowest at a charge of +1, by 1.73 eV in PBEsol. Its other charges were started only there, and on another site its levels may differ.", "Aligned by the mean electrostatic potential, HSE06's valence-band top lies 0.57 eV below r²SCAN+rVV10's, and its conduction-band bottom 0.36 eV above r²SCAN+rVV10's, whose gap is 1.67 eV with the supercell's settings. Unless it is said below, a deep level stays put while those edges move, so its depth changes by that edge's shift.", "The level (+1/−1) takes more than one electron at once (negative U), and there the charge 0 lies 0.11 eV higher with its electron self-trapped (and its self-interaction taken out).", "At a charge of +1, it has 1 P at 1.57 Å, where S had 1 P at 1.91 Å, and lies 0.6 Å off the site. At a charge of −1, it has 1 P at 1.70 Å, where S had 1 P at 1.91 Å, and lies 1.3 Å off the site.", "The following capture's numbers are only for information, and aren't settled, since one of its two states is never stable. At a charge of 0 the defect can capture a hole from the valence-band top, which frees 1.99 eV. The atoms then move, by 1.5 amu^½ Å in mass-weighted distance, and give 0.27 eV to phonons, so the emission peaks at 1.72 eV. Of that relaxation, 0.03 eV is the correction for the cell's size, mostly for the ions' polarisation beyond it. The motion and its forces are only those within the cell. By the forces that set off that motion, the phonons' mean energy is 37 meV, and so the Huang–Rhys factor is 7.2. That makes the band 0.24 eV wide at half its height in the cold, and 0.30 eV at 300 K. The two states' parabolas cross 2.8 eV up, which is the classical barrier to capture without light. Any error in HSE06's gap passes into these energies. This capture is at the level (+1/0), 1.99 eV above the valence-band top and 0.61 eV below the conduction-band bottom. That isn't among the levels above, since the state at a charge of 0 misses being stable by 0.11 eV where it comes nearest. In that state the electron traps itself. 48% of its orbital is on one Pd, with 37% in all on four S nearby. The Pd's 4 bonds to S, of 2.32 to 2.41 Å, lengthen by 0.11 Å.", "With the Fermi level at the valence-band top, the formation energy is 1.53 eV at a charge of 0. By these runs that charge is never stable.", "F₂ is taken as no richer than at 1000 K and 1 bar, and all else is at 0 K. With the Fermi level less than 0.45 eV above the valence-band top its energy is below zero, so it would form until it had pushed the Fermi level back."]}, "run_times": {"this_property": ["Our DFT code, r²SCAN single point, 2 runs (13 atoms): 10 s (48 k-points) and 12 s (144 k-points) on 4 vCPUs (AMD EPYC).", "Our DFT code, r²SCAN single point with band energies, 3 runs (13 atoms): from 9 s (48 k-points, bands at 19 k-points) to 13 s (48 k-points, bands at 40 k-points) on 4 vCPUs (AMD EPYC), summing to 33 s.", "Our DFT code, HSE06 single point (13 atoms, 48 k-points): 34 s on 16 vCPUs (AMD EPYC).", "Our DFT code, r²SCAN DFPT Γ-point phonons, permittivity and Born charges with their ground state (13 atoms, 4×4×4 k-mesh, further k-points of its own for the field's response): 40 s on 16 vCPUs (AMD EPYC).", "pydefect, finite-size charge corrections, 12 runs: 2 s each on 4 vCPUs (Intel Xeon), summing to 24 s.", "Its runs, timed or not, include those on the perfect crystal, and any on an element, but not those behind its hull of competing phases."]}}